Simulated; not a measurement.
{"formula": "Ba3CaGe2O8", "space_group": "P-3m1", "property": "effective masses", "method": {"name": "r²SCAN without spin–orbit coupling or phonons, as the bare bands' conductivity masses, averaged over each edge's carriers at 300 K", "program": "The DFT code and BoltzTraP2 26.3.1", "known_error": "We have no test on bands as narrow as its holes', whose masses depend strongly on the functional, and whose real carriers often hop as small polarons, while in our tests the electrons' masses of 12 semiconductors were 8% off HSE06's."}, "notes": ["A carrier's mass is the harmonic mean over directions.", "The distance to the next band is the least at one k-point, among the states within 0.1 eV of the edge.", "The remaining notes are on the crystal's structure and ground state.", "The gap in r²SCAN is typically 20 to 30% too narrow, by our tests."], "structure": {"cell": {"a": 5.895, "c": 7.492}, "sites": [["Ba", "1a", 0, 0, 0], ["Ba", "2d", "1/3", "2/3", 0.3403], ["Ca", "1b", 0, 0, 0.5], ["Ge", "2d", "1/3", "2/3", 0.7861], ["O", "2d", "1/3", "2/3", 0.0158], ["O", "6i", 0.1744, 0.8256, 0.692]], "relaxed_in": "r²SCAN", "starting_structure": "a calculated one from the Alexandria database"}, "values": {"electron_mass_mₑ": 0.43, "electron_masses_by_direction_mₑ": {"in the ab plane": 0.42, "along c": 0.43}, "electron_density_of_states_mass_mₑ": 0.42, "effective_density_of_conduction_states_at_300_K_per_cm3": 6.8e+18, "conduction_bottom_at": "Γ", "distance_to_the_next_conduction_band_eV": 0.64, "hole_mass_mₑ": 7.3, "hole_masses_by_direction_mₑ": {"in the ab plane": 15, "along c": 3.6}, "hole_density_of_states_mass_mₑ": 10, "effective_density_of_valence_states_at_300_K_per_cm3": 8.4e+20, "valence_top_at": "K", "distance_to_the_next_valence_band_eV": 0.0}, "ground_state": {"method": "r²SCAN", "program": "dft", "energy_above_hull_meV_per_atom": 0, "magnetic_order": "none"}, "run_times": {"this_property": ["r²SCAN single point with band energies, 2 runs (14 atoms, 48 k-points): 9 s (bands at 3 k-points) and 15 s (bands at 38 k-points) on 4 vCPUs (AMD EPYC).", "r²SCAN single point with band energies, 4 runs (14 atoms, 48 k-points): from 10 s (bands at 223 k-points) to 20 s (bands at 320 k-points) on 16 vCPUs (AMD EPYC), summing to 53 s.", "BoltzTraP2, band interpolation and Boltzmann transport (14 atoms, 10 bands, 358 irreducible k-points): 13 s on 4 vCPUs (Intel Xeon).", "Together these used 17 vCPU-minutes."]}}